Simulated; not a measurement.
{"molecule": "MoCl5(NHtBu)", "what": "The cross section and rate for the ionisation of (tert-butylamido)pentachloromolybdenum by electrons, with its polarisability, in the gas", "formula": "C4H10Cl5MoN", "ligands": {"NHtBu": "tert-butylamido"}, "about": "Each species is calculated as one molecule in vacuum, in its lowest form found. Molecules are chosen to fill series, and some have never been made.", "series": ["The ions of MoCl5X, in the gas"], "method": {"structure": "The lowest form found of the neutral, a singlet, from starts that the learned potential OrbMol-v2 proposed. It was relaxed in ωB97X-D3(BJ), in PySCF.", "cross_section": "The binary-encounter-Bethe (BEB) model of Kim and Rudd (Phys. Rev. A 50, 3954), a formula with no fitted constant, on the binding and kinetic energies of Hartree–Fock orbitals from PySCF 2.15.1. Those are in def2-TZVP. The level with the largest share (87%) of the orbital that ωB97X-D3(BJ)'s ion lacks is moved to ωB97M-V's vertical ionisation energy, as is any that lies above that, and the others keep Hartree–Fock's energies, which are often too deep. The rates depend strongly on those levels, so they're rougher than the peak. It's the total over all the ions that a collision gives, but leaves out excitation followed by autoionisation. Orbitals of like energies are listed together. Atoms beyond Ne have that basis uncontracted, and SBKJC core potentials, after Huo and Kim (Chem. Phys. Lett. 319, 576). Ionisation from those cores is left out.", "on_G₀W₀'s_levels": "The same sum, on ωB97X-D3(BJ)'s orbitals in that basis, with their binding energies from PySCF's G₀W₀ (density-fitted, by analytic continuation), and with no level moved. Each estimates a band of the photoelectron spectrum, without spin–orbit coupling, though beyond about 20 eV a real band often breaks up into satellites. Levels that DFT puts deeper than 40 eV only keep DFT's energies, and are marked so. A level's make-up is Löwdin's, in the free atoms' orbitals.", "dipole_and_polarisability": "ωB97M-V without its VV10 term, in PySCF, with all electrons in x2c-TZVPPall and diffuse functions. The polarisability is the electronic part alone, from the dipole in small static fields."}, "checks_against_measurements": ["On 1 measured peak cross section of a transition metal's compound, BEB on Hartree–Fock's levels is off by 0.30 Å² (2.0%), but that is too few to judge. BEB on G₀W₀'s levels is off by 9.7%.", "The rates, and the cross sections away from the peak, aren't checked.", "On 23 measured first photoelectron bands of transition metals' compounds (mostly closed shells), G₀W₀ is off by a mean of 0.25 eV (2.6%) and at most 0.7 eV, which passes the limit of 5% that was set beforehand. Their deeper levels aren't checked.", "On 16 measured polarisabilities (of hydrides, halides, three metallocenes and OsO4), ωB97M-V is off by a mean of 0.31 Å³ (3.6%), which passes the limit of 6% that was set beforehand, as do its trends. It had no case like this one, so this counts as unchecked."], "vertical_ionisation_energy_eV": {"ωB97M-V": 9.96, "PBE0-D3(BJ)": 9.62, "r²SCAN-D4": 9.39, "B2GP-PLYP-D3(BJ)": 9.91}, "Hartree–Fock_orbitals_[binding_eV,kinetic_eV,electrons]": [[11.2, 35.1, 2, "moved to the ionisation energy"], [11.6, 27.4, 6], [12.2, 25.7, 4], [12.4, 26.1, 2], [12.8, 26.4, 2], [13.3, 32.3, 2], [13.8, 27.9, 4], [14.1, 26.3, 2], [14.3, 30.4, 2], [14.9, 27.4, 6], [15.4, 31.3, 2], [15.5, 24.9, 2], [15.5, 27.6, 2], [16.1, 27.2, 4], [16.4, 30.7, 2], [17.0, 27.8, 2], [17.7, 27.4, 2], [18.6, 32.0, 2], [19.6, 38.2, 2], [22.1, 38.1, 2], [26.4, 34.8, 4], [28.9, 23.9, 2], [29.1, 16.0, 2], [29.3, 20.3, 4], [29.8, 25.0, 2], [30.3, 15.0, 2], [34.1, 46.6, 2], [56.7, 51.0, 6], [88.6, 33.5, 2], [306.6, 435.9, 8], [426.2, 602.0, 2]], "BEB_cross_section_Å²": {"10 eV": 0.00433, "12 eV": 0.369, "15 eV": 2.97, "20 eV": 9.96, "30 eV": 20.1, "50 eV": 28.8, "70 eV": 30.7, "100 eV": 29.9, "200 eV": 23.7, "500 eV": 13.9, "1000 eV": 8.39}, "its_peak": {"eV": 75, "Å²": 30.7}, "BEB_rate_coefficient_for_Maxwellian_electrons_m³_per_s": {"kT = 2 eV": {"value": 4.4e-16, "with_the_methods'_highest_and_lowest_ionisation_energies": [4.4e-16, 4.9e-16]}, "kT = 3 eV": {"value": 4.5e-15, "with_the_methods'_highest_and_lowest_ionisation_energies": [4.5e-15, 4.7e-15]}, "kT = 5 eV": {"value": 3.4e-14, "with_the_methods'_highest_and_lowest_ionisation_energies": [3.4e-14, 3.5e-14]}, "kT = 10 eV": {"value": 2e-13, "with_the_methods'_highest_and_lowest_ionisation_energies": [2e-13, 2e-13]}}, "on_G₀W₀'s_levels": {"G₀W₀_levels_[binding_eV,kinetic_eV,electrons,make-up]": [[10.2, 34.1, 2, "70% Cl 3p, 20% N 2p"], [10.5, 27.1, 4, "97% Cl 3p"], [10.7, 30.8, 2, "78% Cl 3p"], [11.1, 26.3, 6, "96% Cl 3p"], [11.5, 26.8, 2, "87% Cl 3p"], [12.1, 34.5, 2, "39% Cl 3p, 34% C 2p"], [12.5, 28.2, 4, "69% Cl 3p"], [12.8, 27.8, 2, "62% Cl 3p"], [13.1, 31.1, 2, "47% C 2p, 23% H 1s"], [13.5, 28.7, 4, "42% Cl 3p, 24% C 2p"], [13.8, 26.1, 2, "57% Cl 3p, 29% Mo 4d"], [13.9, 30.4, 4, "44% C 2p, 29% H 1s"], [14.2, 27.6, 2, "64% Cl 3p"], [14.2, 27.9, 2, "40% C 2p, 27% Cl 3p"], [14.4, 31.3, 2, "59% Cl 3p, 31% Mo 4d"], [14.6, 27.4, 2, "32% C 2p, 20% Cl 3p"], [15.5, 28.7, 2, "56% C 2p, 25% H 1s"], [16.1, 28.3, 2, "59% C 2p, 22% H 1s"], [16.7, 33.2, 2, "48% C 2p"], [17.1, 37.0, 2, "35% N 2p, 24% C 2p"], [19.4, 38.8, 2, "27% N 2p, 24% H 1s"], [23.2, 35.6, 4, "47% C 2s, 31% H 1s"], [24.2, 16.1, 2, "98% Cl 3s"], [24.4, 29.1, 2, "54% Cl 3s"], [24.5, 20.4, 4, "74% Cl 3s"], [24.9, 21.4, 2, "69% Cl 3s"], [25.2, 15.1, 2, "80% Cl 3s"], [28.5, 46.3, 2, "41% N 2s, 26% C 2s"], [49.9, 50.7, 6, "98% Mo 4p", "DFT's"], [77.2, 33.5, 2, "97% Mo 4s", "DFT's"], [280.6, 435.5, 8, "99% C 1s", "DFT's"], [394.4, 601.3, 2, "100% N 1s", "DFT's"]], "BEB_cross_section_Å²": {"12 eV": 1.14, "15 eV": 5.49, "20 eV": 14.2, "30 eV": 25.9, "50 eV": 35.0, "70 eV": 36.6, "100 eV": 35.2, "200 eV": 27.4, "500 eV": 15.8, "1000 eV": 9.52}, "its_peak": {"eV": 70, "Å²": 36.6}, "BEB_rate_coefficient_for_Maxwellian_electrons_m³_per_s": {"kT = 2 eV": 8e-16, "kT = 3 eV": 7.2e-15, "kT = 5 eV": 4.9e-14, "kT = 10 eV": 2.6e-13}, "agreement": "Its first level, at 10.18 eV, is 2% above ωB97M-V's vertical ionisation energy. Its peak is 19% above that on Hartree–Fock's levels, and its rate at kT = 3 eV is 62% above theirs."}, "in_ωB97M-V": {"dipole_moment_D": 5.59, "mean_polarisability_Å³": 28.5}, "atoms_in_ωB97X-D3(BJ)_Å": "Mo 0.000 0.000 0.000; Cl -1.047 1.268 1.599; Cl 1.904 -0.479 1.306; Cl -0.798 -1.824 1.116; Cl 0.543 -1.444 -1.698; Cl -1.685 0.672 -1.365; C 0.142 3.517 -1.066; C 1.217 2.508 -1.478; C 2.606 3.147 -1.331; C 1.033 2.002 -2.911; N 1.208 1.348 -0.528; H 0.284 3.832 -0.021; H 0.222 4.405 -1.712; H -0.870 3.107 -1.169; H 2.771 3.497 -0.299; H 3.399 2.430 -1.597; H 2.692 4.014 -2.002; H 0.048 1.546 -3.064; H 1.803 1.258 -3.162; H 1.131 2.853 -3.603; H 2.102 1.287 -0.051", "run_times": ["ωB97X-D3(BJ) relaxations of a neutral species, with its vibrations, and its single points in four functionals and with spin–orbit coupling, and its ions at that structure, its Hartree–Fock orbitals and its dipole in small fields, in PySCF (21 atoms): 4,372 s on 16 vCPUs (AMD EPYC).", "ωB97X-D3(BJ) single points of a neutral and its cation, with the neutral's Hartree–Fock orbitals and G0W0 levels, in PySCF (21 atoms): 727 s on 16 vCPUs (Intel Xeon)."]}